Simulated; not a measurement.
{"material": "amorphous Zn₇₄Sn₁₄W₇In₅ oxide", "family": "amorphous oxide semiconductors", "design": {"base": "Zn", "second": "In", "second_percent": 5, "third": "Sn", "third_percent": 14, "fourth": "W", "fourth_percent": 7}, "nominal_atomic_percent": {"In": 2.17, "O": 56.62, "Sn": 6.07, "W": 3.04, "Zn": 32.1}, "method": "One cell of this glass, which learned potentials quenched from the melt and DFT then relaxed. One cell's values scatter about the glass's. Springs kept the hot anions from pairing. So fast a quench leaves more disorder than a real glass has, and the composition may really crystallise or unmix. VASP then calculated the cells in r²SCAN+rVV10 at one k-point, without spin. A cell counts as relaxed if no force is over 0.15 eV/Å. A learned potential proposes how the ions follow a strain or a field, and directions in which it slides are pinned. That can leave one cell's modulus a fifth too high. The moduli are Voigt's averages, an upper bound. Neighbours are counted within 1.32 times the cation's usual distance to its three nearest anions, and their means are over the cations. The mean bond length averages each kind of bond's median. The formation energy is from the elements' crystals and molecules, whose runs had their own cutoff and k-meshes, with no correction. The electrons' responses are plain r²SCAN's. ε∞ is from our DFT code, by perturbation theory on a 3×3×3 mesh, with the cells as VASP had relaxed them. The ions' part of κ is VASP's, with Born charges from a finite field at one k-point. The spectrum is VASP's, of independent electrons on a 3×3×3 mesh, with the empty bands raised by HSE06's shift. Tauc's line is fitted where α is 30,000 to 200,000 per cm, and no gap is given where it ends well below the cells' lowest transitions. The index is at 633 nm, from our DFT code's ε∞, with that spectrum's dispersion.", "check_against_measurements": {"summary": "Against measurements on dense films and bulk glasses of oxides and oxynitrides, this method's mean error, and its root-mean-square error in a change, were: density 1% low and 5% (45 cases); Young's modulus 18% low and 21% (29 cases); index 1% high and 3% (34 cases); dielectric constant κ 3% low and 37% (76 cases); Tauc gap 13% low and 23% (31 cases, and 1 with no value). Over amorphous materials of all sorts, they were 1% high and 2% for 50 bond lengths, and 1% high and 13% for 53 coordination numbers. No formation energy or thermal conductivity was compared. Those cases had ε∞ from VASP's finite field at one k-point, so the index and κ with our DFT code's ε∞ haven't been compared with measurements.", "properties": {"density": {"bar": "met", "least_change_taken_as_resolved": "12%"}, "Young's modulus": {"bar": "missed, with an error in a change of 21% (23% among films), against a bar of 11% and 64% for predicting no change", "least_change_taken_as_resolved": "26%"}, "refractive index": {"bar": "missed, with an error in a change of 4.1% among films, against a bar of 3.5% and 19% for predicting no change", "least_change_taken_as_resolved": "7%"}, "dielectric constant κ": {"bar": "missed, with an error in a change of 37% (45% among films), against a bar of 15% and 90% for predicting no change", "least_change_taken_as_resolved": "57%"}, "mean bond length": {"bar": "missed, with an error in a change of 2.7% among films, against a bar of 2% and 22% for predicting no change", "least_change_taken_as_resolved": "4%"}, "mean coordination number": {"bar": "missed, with an error in a change of 13% (15% among films), against a bar of 10% and 69% for predicting no change", "least_change_taken_as_resolved": "17%"}}}, "atoms_in_the_cell": {"In": 2, "O": 55, "Sn": 6, "W": 3, "Zn": 31}, "density_g_per_cm3": 6.108, "youngs_modulus_gpa": 97.183, "mean_coordination": 4.667, "mean_bond_length_angstrom": 1.995, "formation_energy_ev_per_atom": -1.698, "static_dielectric_constant": 14.842, "refractive_index": 2.126, "bulk_modulus_gpa": 108.176, "shear_modulus_gpa": 35.986, "electronic_dielectric_constant": 4.281, "hse06_gap_between_levels_at_gamma_ev": 2.783, "failures": [], "structure_from_the_learned_potential": {"cubic_cell_side_angstrom": 10.621, "positions_angstrom": {"In": [[8.61, 8.513, 5.076], [3.894, 3.648, 5.664]], "O": [[1.942, 4.526, 10.33], [6.841, 0.651, 2.674], [3.12, 0.636, 2.491], [8.483, 5.359, 1.381], [6.497, 6.097, 2.644], [3.751, 2.108, 6.994], [6.158, 10.588, 10.614], [3.076, 3.824, 3.772], [8.283, 8.756, 0.925], [7.983, 2.591, 1.31], [1.208, 8.209, 1.565], [3.422, 6.155, 1.664], [7.473, 2.089, 5.296], [2.366, 6.952, 9.245], [5.744, 4.545, 5.891], [8.66, 10.546, 4.585], [1.183, 2.456, 1.634], [8.314, 4.119, 3.657], [7.346, 7.095, 5.885], [3.047, 5.464, 6.567], [0.786, 9.851, 3.872], [3.306, 9.522, 10.403], [6.46, 9.427, 4.952], [10.382, 6.218, 7.361], [6.503, 2.438, 8.674], [9.973, 9.279, 6.54], [8.612, 0.736, 9.645], [5.753, 3.357, 2.932], [9.721, 3.423, 9.79], [7.439, 9.186, 8.319], [1.86, 0.86, 5.978], [4.132, 2.037, 0.54], [6.195, 4.292, 0.453], [10.235, 0.178, 1.175], [0.146, 4.413, 4.688], [5.509, 7.441, 10.346], [9.416, 7.416, 3.516], [10.02, 1.747, 6.645], [10.513, 6.62, 10.376], [1.791, 6.902, 4.674], [3.585, 9.482, 5.318], [5.371, 10.596, 7.238], [1.432, 1.471, 9.373], [4.552, 6.948, 4.42], [4.647, 7.636, 7.41], [5.032, 1.056, 4.78], [4.52, 4.647, 8.832], [8.705, 4.138, 6.676], [0.142, 9.235, 9.314], [10.604, 1.795, 3.975], [0.632, 5.259, 2.055], [1.271, 3.914, 7.548], [5.073, 9.022, 2.14], [2.882, 9.938, 7.829], [7.101, 5.47, 8.284]], "Sn": [[1.711, 6.444, 0.701], [2.612, 5.053, 8.528], [4.419, 10.549, 1.022], [1.023, 0.669, 2.506], [10.606, 0.232, 5.427], [9.327, 3.023, 5.126]], "W": [[7.177, 4.032, 2.052], [6.768, 0.622, 4.429], [3.676, 0.231, 6.537]], "Zn": [[5.066, 7.127, 1.642], [6.167, 5.745, 9.878], [10.332, 1.509, 10.295], [8.034, 7.202, 1.995], [6.935, 8.718, 10.147], [7.967, 2.668, 9.884], [6.613, 0.459, 8.722], [9.748, 5.515, 3.315], [10.062, 4.208, 8.084], [6.212, 8.674, 6.898], [6.907, 3.572, 7.169], [4.008, 2.495, 2.588], [9.244, 9.938, 8.309], [8.043, 0.204, 1.029], [3.327, 7.45, 5.901], [8.464, 6.128, 7.116], [0.368, 7.452, 8.658], [2.294, 2.661, 0.077], [6.245, 5.988, 4.579], [3.125, 5.895, 3.536], [10.232, 8.76, 0.581], [0.996, 5.617, 5.942], [1.798, 10.185, 9.458], [0.806, 7.97, 3.423], [5.094, 3.074, 9.866], [3.993, 8.144, 9.204], [10.061, 4.83, 0.411], [1.185, 3.677, 3.145], [1.294, 2.0, 7.487], [5.384, 5.856, 7.346], [4.778, 8.851, 3.957]]}}, "structure_relaxed_by_dft": {"cubic_cell_side_angstrom": 10.615, "positions_angstrom": {"In": [[8.597, 8.512, 5.064], [3.878, 3.652, 5.676]], "O": [[1.955, 4.534, 10.328], [6.816, 0.637, 2.678], [3.117, 0.635, 2.5], [8.411, 5.354, 1.301], [6.485, 6.069, 2.648], [3.753, 2.108, 7.005], [6.162, 10.587, 10.606], [3.075, 3.825, 3.779], [8.271, 8.758, 0.924], [7.93, 2.576, 1.259], [1.208, 8.216, 1.547], [3.399, 6.159, 1.674], [7.456, 2.099, 5.314], [2.364, 6.96, 9.239], [5.732, 4.539, 5.89], [8.631, 10.549, 4.606], [1.191, 2.452, 1.635], [8.334, 4.112, 3.609], [7.344, 7.083, 5.871], [3.039, 5.475, 6.556], [0.772, 9.841, 3.862], [3.321, 9.523, 10.409], [6.445, 9.425, 4.952], [10.383, 6.214, 7.358], [6.497, 2.442, 8.664], [9.984, 9.261, 6.528], [8.613, 0.735, 9.615], [5.76, 3.312, 2.967], [9.733, 3.416, 9.777], [7.448, 9.168, 8.298], [1.867, 0.867, 5.964], [4.132, 2.023, 0.542], [6.088, 4.299, 0.497], [10.221, 0.184, 1.173], [0.154, 4.391, 4.69], [5.521, 7.425, 10.338], [9.395, 7.412, 3.499], [10.013, 1.737, 6.643], [10.5, 6.622, 10.356], [1.773, 6.9, 4.667], [3.568, 9.466, 5.32], [5.378, 10.596, 7.238], [1.439, 1.476, 9.373], [4.542, 6.939, 4.43], [4.652, 7.629, 7.419], [4.998, 1.045, 4.789], [4.513, 4.632, 8.805], [8.713, 4.136, 6.659], [0.147, 9.244, 9.305], [10.58, 1.779, 3.962], [0.603, 5.258, 2.041], [1.283, 3.908, 7.542], [5.06, 9.007, 2.138], [2.884, 9.934, 7.834], [7.116, 5.45, 8.286]], "Sn": [[1.699, 6.441, 0.693], [2.61, 5.064, 8.522], [4.433, 10.551, 1.036], [1.022, 0.664, 2.5], [10.606, 0.228, 5.423], [9.319, 3.012, 5.111]], "W": [[7.143, 4.024, 2.037], [6.747, 0.627, 4.44], [3.677, 0.233, 6.534]], "Zn": [[5.059, 7.107, 1.636], [6.203, 5.728, 9.887], [10.33, 1.507, 10.289], [8.019, 7.188, 1.973], [6.936, 8.713, 10.126], [7.978, 2.663, 9.842], [6.608, 0.458, 8.714], [9.745, 5.519, 3.336], [10.067, 4.212, 8.076], [6.209, 8.668, 6.886], [6.909, 3.544, 7.134], [4.006, 2.493, 2.597], [9.25, 9.946, 8.288], [8.019, 0.22, 1.031], [3.314, 7.456, 5.909], [8.464, 6.124, 7.104], [0.37, 7.469, 8.638], [2.3, 2.677, 0.08], [6.235, 5.976, 4.579], [3.12, 5.894, 3.548], [10.213, 8.764, 0.571], [0.996, 5.606, 5.936], [1.808, 10.186, 9.473], [0.811, 7.964, 3.405], [5.076, 3.068, 9.848], [3.997, 8.159, 9.199], [10.023, 4.836, 0.399], [1.186, 3.686, 3.131], [1.298, 1.995, 7.486], [5.39, 5.85, 7.355], [4.754, 8.839, 3.954]]}}, "run_times": ["r²SCAN response to a field in our DFT code, 3 runs (97 to 99 atoms): 27 to 34 s each on one H100."]}